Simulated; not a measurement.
{"formula": "YNiSb", "space_group": "F-43m", "property": "relaxed structure and ground state", "method": {"name": "r²SCAN0", "program": "dft", "in_general": "The crystal is relaxed with density functional theory in a plane-wave PAW code, using r²SCAN0, a hybrid of r²SCAN with a quarter of exact exchange, with spin. DFT starts from a learned potential's guess (PET-MAD or PET-OMat) where that lies near the starting structure, and from the starting structure too where the guess goes far. A few collinear magnetic orders are tried wherever a moment survives, and the relaxation keeps the starting symmetry unless such an order lowers it. All this is at 0 K, for perfectly ordered crystals, without zero-point energy, spin–orbit coupling, a Hubbard U or long-range dispersion forces. Here r²SCAN relaxes each crystal first and searches its magnetic orders. r²SCAN0 then relaxes it again on a coarser k-mesh, and its energy is corrected to the usual mesh by the change that r²SCAN shows between the two. In HSE06, where we tested it, that leaves an error of about 2 meV per atom in an insulator, and up to 20 in a metal. Where both functionals give a crystal no moments and a gap of over 0.15 eV, and r²SCAN shows that the coarser mesh displaces its structure, that is corrected in the same way.", "caveats": ["Elemental Ni's magnetic order and energy are in doubt, since its d orbitals have several states. In our tests in HSE06, a ferromagnet of lower symmetry lay 0.05 eV per atom below the cubic one that was compared."]}, "notes": ["Elemental Ni's magnetic order and energy are in doubt, since its d orbitals have several states. In our tests in HSE06, a ferromagnet of lower symmetry lay 0.05 eV per atom below the cubic one that was compared."], "structure": {"cell": {"a": 6.303}, "sites": [["Y", "4a", 0, 0, 0], ["Ni", "4c", 0.25, 0.25, 0.25], ["Sb", "4b", 0.5, 0.5, 0.5]], "relaxed_in": "r²SCAN0", "starting_structure": "a measured one from the Crystallography Open Database", "before_relaxation": {"space_group": "F-43m", "cell": {"a": 6.312}, "sites": [["Y", "4a", 0, 0, 0], ["Ni", "4c", 0.25, 0.25, 0.25], ["Sb", "4b", 0.5, 0.5, 0.5]]}}, "values": {"volume_Å3_per_atom": 20.86, "density_g_per_cm3": 7.15, "formation_energy_eV_per_atom": -1.086, "band_gap_eV": 1.11, "least_direct_gap_eV": 2.17, "magnetic_order": "none"}, "measured": ["Measured at an unlisted temperature: a = 6.312 Å (Proc. Rare Earth Res. Conf., 11th 2, 642, 1974; COD 1523479). The relaxed volume is 0.4% smaller."], "notes_on_the_results": {"notes": ["Relaxed YNiSb: space group F-43m, 3 atoms in the primitive cell, 20.86 Å³ per atom, 7.15 g/cm³", "Neighbours: Y has 4 Ni at 2.73 Å and 6 Sb at 3.15 Å. Ni has 4 Sb at 2.73 Å and 4 Y at 2.73 Å. Sb has 4 Ni at 2.73 Å and 6 Y at 3.15 Å.", "Formation energy: −1.086 eV per atom, from hcp Y (space group P6_3/mmc, antiferromagnetic in the lowest state that our search found in r²SCAN0, unlike the real metal), fcc Ni (space group Fm-3m, antiferromagnetic in the lowest state that our search found in r²SCAN0, unlike the real metal) and rhombohedral Sb (space group R-3m).", "Magnetism: no moments. No lower state with moments came from a search in r²SCAN, or from a start with high spins in r²SCAN0.", "r²SCAN had relaxed the crystal to 21.14 Å³ per atom.", "Band gap (r²SCAN0): 1.11 eV, indirect, from Γ to X. The least direct gap is 2.17 eV, at a point near k = (0.17, 0.06, 0). On this structure r²SCAN's gap is 0.41 eV, and its least direct gap is 1.32 eV. Here k is in the reciprocal axes of the conventional cell."]}, "run_times": {"this_calculation": ["r²SCAN single point, 5 runs (3 atoms): from 2 s (5×5×5 k-mesh) to 5 s (5×5×5 k-mesh, spin-polarised) on 4 vCPUs, summing to 16 s.", "r²SCAN relaxation (3 atoms, 7×7×7 k-mesh, 4 steps): 9 s on 4 vCPUs (Intel Xeon).", "r²SCAN0 single point, 4 runs (3 atoms): from 6 s (6×6×6 k-mesh) to 19 s (5×5×5 k-mesh, spin-polarised) on 16 vCPUs, summing to 53 s.", "r²SCAN0 relaxation (3 atoms, 5×5×5 k-mesh, 4 steps): 27 s on 16 vCPUs (AMD EPYC).", "r²SCAN single point with band energies, 3 runs (3 atoms, 7×7×7 k-mesh): from 2 s (bands at 11 k-points) to 4 s (bands at 15 k-points) on 4 vCPUs, summing to 10 s.", "r²SCAN0 single point with band energies (3 atoms, 6×6×6 k-mesh, bands at 1 k-point): 9 s on 16 vCPUs (AMD EPYC).", "Together these used 26 vCPU-minutes."]}}